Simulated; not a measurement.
{"formula": "Pb2ReF8", "space_group": "P-1", "property": "magnetic ordering temperature, exchange couplings and magnons", "method": {"name": "r²SCAN+rVV10 fit to collinear orders' energies, with a classical Monte Carlo", "program": "The DFT code and UppASD 6.0.2", "known_error": "On insulators in our tests, it came within a quarter of the measured ordering temperature for 8 of 17, and was mostly too high."}, "notes": ["The couplings are from the energies of collinear orders, with the relaxed crystal held. 14 runs were made, in cells of up to 22 atoms. The k-meshes have 32 to 36 points.", "They are fitted to E = −Σ J e·e over pairs of unit vectors, so a positive J favours parallel spins. There are 7 couplings, out to 7.6 Å, which take in those of longer bonds. The fit has no separate term for one bond within that reach, at 7.16 Å, so its coupling is either missing or taken in by others. They have as many terms as there are energies, so nothing tests the fit.", "The magnons are from linear spin-wave theory without anisotropy.", "The Curie–Weiss temperature is much rougher than an ordering temperature, and can have the wrong sign where couplings compete.", "A coupling's neighbours are the number of such pairs that an atom of its first site has, on average.", "With the same couplings, quantum spins S would have mean-field and Curie–Weiss temperatures (S + 1)/S times as large as these classical ones.", "The values leave out spin–orbit coupling.", "The remaining notes are on the crystal's structure and ground state.", "Without a U, the gap in r²SCAN+rVV10 of a compound with moments on an open d shell can be several times too narrow.", "With spin–orbit coupling a gap in r²SCAN+rVV10 is usually too narrow, so it needn't be nearer the real one than the gap without.", "The magnetic orders were compared without spin–orbit coupling, which is strong on Re, and can change which is lowest.", "r²SCAN+rVV10 can choose the wrong magnetic order, or give one to a crystal that really has none."], "caution": "The crystal's structure or ground state is in some doubt; see the notes after the results.", "structure": {"cell": {"a": 4.697, "b": 5.022, "c": 7.258, "alpha": 108.32, "beta": 104.5, "gamma": 94.92}, "sites": [["Pb", "2i", 0.3213, 0.3367, 0.6573], ["Re", "1a", 0, 0, 0], ["F", "2i", 0.2359, -0.004, 0.2634], ["F", "2i", 0.2591, 0.8107, 0.8491], ["F", "2i", 0.2454, 0.6075, 0.4515], ["F", "2i", 0.2379, 0.366, 0.0391]], "relaxed_in": "r²SCAN+rVV10", "starting_structure": "a calculated one from the Alexandria database"}, "values": {"neel_temperature_K": null, "mean_field_temperature_K": 6.3, "curie_weiss_temperature_K": -6.8, "model_keeps_the_order": true, "magnon_bandwidth_meV": 1.2, "fastest_magnon_speed_km_per_s": 0.75, "slowest_magnon_speed_km_per_s": 0.09, "mean_spins_with_what_they_induce_μB": {"Re": 3.0}, "chief_couplings": [{"pair": "Re–Re", "distance_Å": 4.7, "neighbours": 2, "spins": "opposed", "J_meV": -0.7}, {"pair": "Re–Re", "distance_Å": 5.02, "neighbours": 2, "spins": "opposed", "J_meV": -0.08}, {"pair": "Re–Re", "distance_Å": 6.58, "neighbours": 2, "spins": "parallel", "J_meV": 0.02}, {"pair": "Re–Re", "distance_Å": 7.26, "neighbours": 2, "spins": "opposed", "J_meV": 0.0}, {"pair": "Re–Re", "distance_Å": 7.42, "neighbours": 2, "spins": "parallel", "J_meV": -0.03}, {"pair": "Re–Re", "distance_Å": 7.48, "neighbours": 2, "spins": "opposed", "J_meV": -0.07}, {"pair": "Re–Re", "distance_Å": 7.59, "neighbours": 2, "spins": "parallel", "J_meV": -0.02}]}, "ground_state": {"method": "r²SCAN+rVV10", "program": "dft", "energy_above_hull_meV_per_atom": 0, "magnetic_order": "antiferromagnetic"}, "notes_on_the_results": {"notes": ["All of one atom's couplings add up to: Re +1.63 meV. In such a sum each counts as positive where it favours this order. In the model, parallel spins lie 1.7 meV per spin above this order, with the structure held.", "In the model this order is stable against every small turn, so no spiral, canting or other order lies lower.", "In a classical Monte Carlo (UppASD) it orders at 2.6 K, against 6.3 K in mean field. In one direction the order has next to no stiffness, so the Monte Carlo's figure depends much on the shape of the sample that was simulated, and isn't given as a value.", "The remaining notes are on the crystal's structure and ground state.", "The crystal's relaxation moved far from the starting structure."]}, "run_times": {"this_property": ["r²SCAN+rVV10 single point, 14 runs (22 atoms, spin-polarised): from 9 s (32 k-points) to 26 s (36 k-points) on 16 vCPUs (Intel Xeon), summing to 3.1 min.", "UppASD, classical Heisenberg Monte Carlo temperature scan with the model's ground state and spin waves (2 spins and 14 couplings per cell, supercells of some thousands of spins): 17 s on 16 vCPUs (AMD EPYC).", "Together these used 54 vCPU-minutes."]}}